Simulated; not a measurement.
{"fragment": "cyclo[CCHCHCHCH]", "formula": "C5H4", "covered_by": "O*, 6 in the cell, or 5.5 a nm²", "face": "Ir(211)", "about": "Part of a network of reactions for the thermal atomic layer deposition of Ir on itself. The slab was cut from the crystal at rev-vdW-DF2's lattice (a = 3.859 Å), and is 8.5 Å thick, with its lowest 50% of atoms held. It has (111) terraces three atoms wide, between (100) steps. In rev-vdW-DF2's tests of this slab with Cl, CO and an adatom, a finer k-mesh than the energies' moved an energy of adsorption by up to 0.008 eV (0.4%), a wider cell (where the site was the same) by 0.009 eV (0.5%), and more held layers by 0.02 eV (1.2%), where the percentages are of those energies' mean size.", "method": "Plane-wave PAW DFT in our DFT code. rev-vdW-DF2 made the structures and vibrations, from starts that learned potentials proposed, and r²SCAN+rVV10, optB88-vdW and RPBE are single points on those structures. optB88-vdW is close kin to rev-vdW-DF2, so their agreement shows little. RPBE has no dispersion, so it binds large fragments too weakly, to the slab and to each other. A star marks what is adsorbed. Energies are electronic, with no zero-point energy unless they say so. PET-MAD ran with D3 dispersion. The slab is Ir72, with its lowest 36 atoms held, in a cell of 1.09 nm² by 25 Å, with a dipole correction. Its k-mesh is 2×2 shifted for structures and 3×3 shifted for energies, which are extrapolated from a Gaussian smearing of 0.2 eV. Each energy had a search for lower electronic states. rev-vdW-DF2's also tested for a magnet, and the other methods have spin only where it found one. In a bond or a structure the slab's atoms are marked (s) and the layer's (l), and z is from the slab's highest atom under the layer alone. Atoms count as bonded within 1.22 times the sum of their covalent radii plus 0.1 Å, and hollows of different stacking aren't told apart. Wavenumbers are with the slab held still, so by the reduced mass the stretch of a bond to one of its atoms is too low, by up to about half where that atom is much the lighter. The layer is held still too, so the stretch of a heavy atom's bond to one of its light atoms can be several times too low. The layer's copies are spectators, and whatever the equation names is added to them. Every structure has that same count, which stay whole on the slab but are arranged anew, and its energy is taken against the layer alone, as its own search arranged it, which needn't be the lowest way. What is added can squeeze the spectators into the rest of a small cell, which can cost more than on a wide face at this coverage. Only a metal atom that is added, bare or in a complex, may bond to spectators, and not if one of its ligands is their like. Any other bond to one counts as another species, and so as another step. Whether such a layer would form, or last at a process's temperature, isn't tested here.", "the_layer_alone_in_rev-vdW-DF2": {"copies_by_their_bonds": {"O to 2 Ir": 4, "O to 3 Ir": 2}}, "known_errors": ["Against 9 binding energies of H, O and small molecules on Ru, Rh and Ir, derived from measurements, the mean absolute error was 0.33 eV (29% of the mean size) in rev-vdW-DF2, 0.49 (43%) in r²SCAN+rVV10, 0.33 (29%) in optB88-vdW and 0.29 (25%) in RPBE. In rev-vdW-DF2, all of them were too strong. RPBE's error is mostly that of NH₃ and two alkanes, which it binds too weakly or not at all. In rev-vdW-DF2, 7 differences between them of over 0.2 eV (0.61 on average) were 25% off, and 100% had the right sign. So rev-vdW-DF2 missed our pass mark (0.2 eV and 25%, with differences under 50% off and 85% right in sign). Trends between faces are barely tested. No measured case had a halogen, a precursor or a large ligand, or was on Mo or a compound.", "That check is of clean faces. Among spectators only two values were checked, water's binding among O on Ru and CO's barrier to burning among O on Rh (with 0.44 of a layer, against the measured 0.5), and the mean absolute error was 0.18 eV (20% of the mean size) in rev-vdW-DF2, 0.33 (37%) in r²SCAN+rVV10, 0.18 (21%) in optB88-vdW and 0.27 (30%) in RPBE. These are too few for a pass.", "A lower arrangement may exist. A fragment that is no step's reactant has seldom had such a start.", "Of 161 random states and tops on covered faces, a search twice as long from another seed found one lower by over 0.1 eV for 29 (18%), by 1.12 eV at most, and only a higher one for 25. It found one for 1 of the 2 that had none.", "In 14 random cases with no spin in the narrower cells, VASP's r²SCAN+rVV10 gave the saddles' heights over their two ends within 0.008 eV of this program's on average (1.0% of their mean size), and 0.04 eV at worst."], "search": "The learned potential PET-MAD relaxed 68 starts, and then 32 changes to the lowest. Some were set aside, as it bonded to a spectator (9 starts). Another learned potential relaxed the lowest again. DFT relaxed 5 of the proposed structures.", "reaction": "5 CH4(g) → cyclo[CCHCHCHCH]* + 8 H2(g)", "its_energy_eV": {"covered": {"rev-vdW-DF2": 4.9, "r²SCAN+rVV10": 5.38, "optB88-vdW": 5.05, "RPBE": 7.0, "range": "2.10 eV, 38% of their mean size (0.48 eV without RPBE)", "signs": "agree"}, "clean": {"rev-vdW-DF2": 4.02, "r²SCAN+rVV10": 4.36, "optB88-vdW": 4.25, "RPBE": 6.07}}, "rise_from_the_clean_face_eV": {"rev-vdW-DF2": 0.87, "r²SCAN+rVV10": 1.02, "optB88-vdW": 0.81, "RPBE": 0.93, "range": "0.21 eV, 23% of their mean size (0.21 eV without RPBE)", "signs": "agree"}, "in_rev-vdW-DF2": {"bonded": "C to 2 Ir; C to 1 Ir (×4)", "bonded_on_the_clean_face": "C to 1 Ir (×5)", "bonds_to_the_slab_Å": {"C1–Ir(s)": [2.06, 2.1], "C2–Ir(s)": [2.24], "C4–Ir(s)": [2.26], "C6–Ir(s)": [2.25], "C8–Ir(s)": [2.25]}, "own_bonds_Å": {"C1–C2": 1.5, "C2–H3": 1.09, "C2–C4": 1.42, "C4–H5": 1.09, "C4–C6": 1.48, "C6–H7": 1.09, "C1–C8": 1.49, "C6–C8": 1.42, "C8–H9": 1.09}, "bader_charge_e": -0.06, "bader_charges_e": {"C1": -0.18, "C2": -0.07, "H3": 0.11, "C4": -0.08, "H5": 0.11, "C6": -0.08, "H7": 0.11, "C8": -0.08, "H9": 0.1}, "work_function_eV": {"the_layer_alone": 6.39, "with_it": 5.85}, "wavenumbers_cm-1": "153 258 268 304 364 397 567 623 758 779 820 828 883 913 943 987 1025 1069 1095 1230 1303 1312 1370 3098 3103 3109 3114", "to_the_nearest_spectators_Å": ["H5–O(l) 2.39", "H7–O(l) 2.45", "H9–O(l) 2.71"], "structure_Å": "C1 0.00 0.00 0.52; C2 -0.45 1.36 0.96; H3 -1.48 1.58 1.24; C4 0.68 2.09 1.44; H5 0.63 2.96 2.10; C6 1.85 1.18 1.44; H7 2.72 1.35 2.07; C8 1.43 -0.09 0.95; H9 1.92 -1.03 1.20; Ir(s) 0.01 0.16 -1.57; Ir(s) -1.30 -1.52 0.00; Ir(s) 0.27 2.71 -0.69; Ir(s) 2.48 0.98 -0.72; O(l) 1.96 4.81 1.37; O(l) 4.18 3.11 1.17; O(l) 1.88 -3.75 1.24"}, "run_times": ["a search for a fragment's layers with the learned potential PET-MAD (94 atoms): 4,144 s on 16 vCPUs (AMD EPYC).", "anneals by molecular dynamics, and relaxations with a learned potential, and not DFT (78 atoms): 86 s on one shared H100.", "relaxations with a learned potential, and not DFT, 2 runs (78 to 87 atoms): 1 to 2 s each on one shared H100.", "rev-vdW-DF2 relaxation of a slab in our DFT code, 10 runs (78 to 87 atoms): 64 to 278 s each on 16 vCPUs (AMD EPYC, Intel Xeon).", "rev-vdW-DF2 single point on a slab in our DFT code, with a search for lower electronic states, 3 runs (78 to 87 atoms): 34 to 503 s each on 16 vCPUs (AMD EPYC, Intel Xeon).", "a search for a fragment's poses with the learned potential PET-MAD (81 atoms): 504 s on 16 vCPUs (Intel Xeon).", "a search for a fragment's poses among spectators with the learned potential PET-MAD (87 atoms): 361 s on 16 vCPUs (Intel Xeon).", "r²SCAN+rVV10 single point on a slab in our DFT code, with a search for lower electronic states, 2 runs (78 to 87 atoms): 156 to 317 s each on 16 vCPUs (AMD EPYC, Intel Xeon).", "optB88-vdW single point on a slab in our DFT code, with a search for lower electronic states, 2 runs (78 to 87 atoms): 65 to 112 s each on 16 vCPUs (AMD EPYC, Intel Xeon).", "RPBE single point on a slab in our DFT code, with a search for lower electronic states, 2 runs (78 to 87 atoms): 37 to 61 s each on 16 vCPUs (AMD EPYC).", "rev-vdW-DF2 force constants of an adsorbate by finite differences in our DFT code, 2 runs (87 atoms): 504 to 518 s each on 16 vCPUs (AMD EPYC)."]}